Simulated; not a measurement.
{"title": "Be (adatom) + In (top layer) → Be (top layer) + In (adatom), on InN(11-20), with its path", "sort": "an adatom's exchange into the top layer", "process": "epitaxy on InN from the vapour, or its doping, pretreatment or contamination", "equation": "Be (adatom) + In (top layer) → Be (top layer) + In (adatom)", "surface": "InN(11-20): the unreconstructed a-plane. It is clean. Before the step it holds one adatom, in the lowest place that was found outside the top layer. The displaced atom ends wherever the lowest path that was found leaves it, which needn't be its own lowest place.", "series": [{"series": "an adatom's exchange into the top layer, as the dopant changes (its sublattice: cation sites; crystal: InN; face: (11-20); cover: none)", "what_changes": "the dopant", "here": "Be"}, {"series": "an adatom's exchange into the top layer, as the crystal changes (dopant: Be; its sublattice: cation sites; face: (11-20); cover: none)", "what_changes": "the crystal", "here": "InN"}, {"series": "an adatom's exchange into the top layer, as the face changes (dopant: Be; its sublattice: cation sites; crystal: InN; cover: none)", "what_changes": "the face", "here": "(11-20)"}], "method": {"slab": "The slab has 5 atomic layers, and was built at the bulk's r²SCAN+rVV10 lattice constants. Its lowest layer is held, as is the underside's ending of H. The top's reconstruction and cover were chosen, and weren't tested against others. For this record DFT relaxed all but the 32 held atoms of the slab's 97 (BeIn₄₀N₄₀H₁₆), in a periodic cell of 12.25 by 11.41 Å at 90° (1.40 nm²) that is 22.5 Å high.", "dft": "Plane-wave PAW DFT in our DFT code, with a cutoff of 510 eV (around which the plane waves fade out), a 2×2 mesh of k-points shifted from Γ by 0.5 and 0.5 of a step, Gaussian smearing of 0.02 eV and a dipole correction. Structures were converged on r²SCAN+rVV10's own forces, to 0.03 eV/Å unless a doubt says otherwise, by our optimiser, in which a learned potential only chooses the next point. Each energy is then a single point with a search for lower electronic states, magnetic ones included. The values in HSE06-D3(BJ), rev-vdW-DF2 and RPBE are such single points on r²SCAN+rVV10's structures, and not those methods' own minima or saddles. RPBE has no dispersion term, so can put a state that dispersion binds, as it does a large adsorbed molecule, far too high.", "search": "Paths were searched with the potential PET-MAD (PET-MAD-S 1.6, learned from r²SCAN without spin), with D3(BJ) added. It relaxed 30 chains of images to 5 given ends, and found 30 paths, repeats included. 3 of the lowest paths were then tried in DFT. The record gives one that runs downhill from the gas if there is one, and otherwise the lowest, preferring those without side reactions. Each saddle has a negative curvature in DFT, and was followed down on both sides. A lower path, or another reaction altogether, may exist.", "zero_point_terms": "They are harmonic, from the vibrations of 6 atoms at and around the reacting bonds, with all the others held. Each is for r²SCAN+rVV10's own states, and needn't suit a method whose value is between others.", "warnings": "The optimiser's points go through the program's interface for dynamics, which can warn of a trajectory's energy whenever the search jumps to an unrelated structure. A real change of electronic state at a given structure shows against its single point, and is then listed as a doubt."}, "known_errors": ["This sort of step hasn't been checked against measurements. Where 17 of our saddles' energies from the gas were set against experiments, mostly for small molecules on silicon and metals, r²SCAN+rVV10 was off by 0.38 eV on average (70% of their mean size), and too low in 16. On the same structures the error was 0.30 eV (55%) in rev-vdW-DF2, 0.28 eV (51%) in RPBE.", "In 94 random steps of this kind, a second search with two to four times the tries found a path more than 0.1 eV lower, or one with no barrier, in 6, where barriers averaged 1.0 eV. Six slower ones hadn't ended, and neither search can find a mechanism that wasn't among its routes.", "On our structures, mostly of non-metals, VASP's single points repeated 133 of r²SCAN+rVV10's barriers to 0.008 eV on average (1% of their mean size), and 159 reaction energies to 0.012 eV (1%). A finer k-mesh moved such values by under 0.01 eV on average (under 1%), and by 0.17 eV at most.", "Energies are electronic ones, extrapolated to no smearing, with no zero-point, thermal or entropy terms and no spin–orbit coupling. They hold for this slab and coverage, and the slab's size wasn't varied for this case."], "reacting_bonds": {"site_and_mechanism": "the Be adatom takes a top In atom's place, and pushes it out onto the surface"}, "outcome": "Three saddles were found on the path.", "values": [{"quantity": "barrier", "definition": "The energy of saddle 2 less that of the surface before the step. It's the path's largest rise from a minimum to a later saddle. In rev-vdW-DF2 and RPBE, another of the path's saddles or minima gives a larger value, which is the one given.", "eV": {"r²SCAN+rVV10": 0.62, "HSE06-D3(BJ)": 0.74, "rev-vdW-DF2": 0.43, "RPBE": 0.44}, "agreement": "The slab's 3 methods with dispersion span 0.31 eV, or 50% of r²SCAN+rVV10's value.", "zero_point_term_to_add_eV": {"r²SCAN+rVV10": -0.01}}, {"quantity": "reverse barrier", "definition": "The energy of saddle 2 less that of intermediate 2. It's the largest such rise on the way back from the path's end.", "eV": {"r²SCAN+rVV10": 2.85, "HSE06-D3(BJ)": 3.08, "rev-vdW-DF2": 2.76, "RPBE": 2.89}, "agreement": "The slab's 3 methods with dispersion span 0.32 eV, or 11% of r²SCAN+rVV10's value.", "zero_point_term_to_add_eV": {"r²SCAN+rVV10": -0.04}}, {"quantity": "reaction energy", "definition": "The energy of the path's end less that of the surface before the step. It's negative where the step releases energy. The product is the minimum in which this path ends, and may not be the lowest.", "eV": {"r²SCAN+rVV10": -1.75, "HSE06-D3(BJ)": -1.82, "rev-vdW-DF2": -2.01, "RPBE": -2.01}, "agreement": "The slab's 3 methods with dispersion agree on the sign, and span 0.26 eV, or 15% of r²SCAN+rVV10's value. RPBE, without dispersion, has the same sign as r²SCAN+rVV10.", "zero_point_term_to_add_eV": {"r²SCAN+rVV10": 0.02}}, {"quantity": "reaction energy to the lowest product found", "definition": "The same equation's energy, to the lowest product of a separate search over sites and conformers, which a learned potential proposed and DFT relaxed. No path to that product was calculated. This case's series take this value. In it In14 is bonded to N16, In2 and In18; Be97 is bonded to N11, N28 and N16.", "eV": {"r²SCAN+rVV10": -2.13, "HSE06-D3(BJ)": -2.2, "rev-vdW-DF2": -2.3, "RPBE": -2.3}, "agreement": "The slab's 3 methods with dispersion agree on the sign, and span 0.17 eV, or 8% of r²SCAN+rVV10's value. RPBE, without dispersion, has the same sign as r²SCAN+rVV10."}], "rate_constants": {"about": "log₁₀ of rates in s⁻¹ over one saddle at one site, by harmonic transition-state theory. Each takes its method's energies, and r²SCAN+rVV10's quantum vibrations of the atoms that the zero-point terms cover, with those under 50 cm⁻¹ raised to that. The spread is that of the methods with dispersion. It isn't the whole error, since tunnelling, other paths, anharmonic motion and the other atoms' entropy are left out. None is given where a barrier is too low for the theory, or from a molecule that the method binds by under 3kT. They haven't been checked against measurements, and aren't rates of growth or etching.", "tables": [{"of": "From the surface before the step over saddle 2. In rev-vdW-DF2 another saddle or minimum gives a larger rise, so there the step is probably slower.", "rates": [{"celsius": 400, "log10_per_second": {"r²SCAN+rVV10": 8.2, "HSE06-D3(BJ)": 7.3, "rev-vdW-DF2": 10.1, "RPBE": 9.6}, "spread_in_decades": 2.8}, {"celsius": 550, "log10_per_second": {"r²SCAN+rVV10": 9.0, "HSE06-D3(BJ)": 8.3, "rev-vdW-DF2": 10.6, "RPBE": 10.2}, "spread_in_decades": 2.3}, {"celsius": 700, "log10_per_second": {"r²SCAN+rVV10": 9.6, "HSE06-D3(BJ)": 9.0, "rev-vdW-DF2": 10.9, "RPBE": 10.6}, "spread_in_decades": 1.9}]}, {"of": "Backwards from intermediate 2 over saddle 2.", "rates": [{"celsius": 400, "log10_per_second": {"r²SCAN+rVV10": -8.5, "HSE06-D3(BJ)": -10.2, "rev-vdW-DF2": -7.8, "RPBE": -8.8}, "spread_in_decades": 2.4}, {"celsius": 550, "log10_per_second": {"r²SCAN+rVV10": -4.6, "HSE06-D3(BJ)": -6.0, "rev-vdW-DF2": -4.0, "RPBE": -4.8}, "spread_in_decades": 2.0}, {"celsius": 700, "log10_per_second": {"r²SCAN+rVV10": -1.9, "HSE06-D3(BJ)": -3.1, "rev-vdW-DF2": -1.4, "RPBE": -2.1}, "spread_in_decades": 1.7}]}]}, "notes": ["HSE06-D3(BJ)'s values are less sure, since the program warned of saddle 2 (gap may close)."], "states": {"about": "All of these are r²SCAN+rVV10's, unless a key names another method. An atom's number is its place in the cell, and a bonded neighbour is any atom within about 1.3 times the sum of the covalent radii, which at a saddle can be a mere contact. Energies count from the surface before the step, with any arriving gas far away. An imaginary wavenumber is from DFT's curvature along a direction that the optimiser's model gave, so its size is a lower limit. A slab's gap and edges are those of the whole thin slab at its k-points, surface states and underside included, so they aren't the material's own. Those points omit Γ, so they can overstate even the slab's gap, and serve only to compare states. The dipole is the whole cell's, and is positive where its positive end is on top.", "in_order": [{"state": "the surface before the step", "is": "a minimum", "energy_eV": 0.0, "bonded_neighbours_Å": {"Be97": "N12 1.54, In14 2.51, In30 2.78, In10 3.02", "In10": "N7 2.06, N24 2.09, N12 2.15, Be97 3.02"}, "bader_charges_e": {"Be97": 1.02, "In10": 1.43}, "gap_eV": {"r²SCAN+rVV10": 1.02, "HSE06-D3(BJ)": 1.52}, "band_edges_from_the_vacuum_eV": {"r²SCAN+rVV10": {"highest_filled": -4.95, "lowest_empty": -3.93}, "HSE06-D3(BJ)": {"highest_filled": -5.17, "lowest_empty": -3.65}}, "dipole_e_Å": 0.49}, {"state": "the path's start", "is": "a minimum", "energy_eV": 0.0}, {"state": "saddle 1", "is": "a saddle", "energy_eV": 0.3, "imaginary_wavenumber_per_cm": 210, "bonded_neighbours_Å": {"Be97": "N12 1.58, N28 2.20", "In10": "N7 2.06, N24 2.10, N12 2.14"}, "bader_charges_e": {"Be97": 1.44, "In10": 1.42}, "gap_eV": {"r²SCAN+rVV10": 0.74, "HSE06-D3(BJ)": 1.11}, "dipole_e_Å": 0.4, "other_bonds_since_the_reactants": "N28–Be97 formed"}, {"state": "intermediate 1", "is": "a minimum", "energy_eV": 0.15, "other_bonds_since_the_reactants": "N28–Be97 formed"}, {"state": "saddle 2", "is": "a saddle", "energy_eV": 0.62, "imaginary_wavenumber_per_cm": 178, "bonded_neighbours_Å": {"Be97": "N12 1.58, N28 1.65", "In10": "N7 2.05, N24 2.17, N12 2.19"}, "bader_charges_e": {"Be97": 1.68, "In10": 1.29}, "gap_eV": {"r²SCAN+rVV10": 0.73, "HSE06-D3(BJ)": 0.85}, "dipole_e_Å": 0.5, "other_bonds_since_the_reactants": "N28–Be97 formed, and In14–Be97 parted"}, {"state": "intermediate 2", "is": "a minimum", "energy_eV": -2.24, "bonded_neighbours_Å": {"Be97": "N24 1.65, N12 1.66, N7 1.69, In10 2.65", "In10": "N7 2.27, N12 2.43, Be97 2.65"}, "bader_charges_e": {"Be97": 1.71, "In10": 0.61}, "gap_eV": {"r²SCAN+rVV10": 1.36, "HSE06-D3(BJ)": 1.88}, "dipole_e_Å": 0.44, "other_bonds_since_the_reactants": "N7–Be97 and N24–Be97 formed, and In10–N24 and In14–Be97 parted"}, {"state": "saddle 3", "is": "a saddle", "energy_eV": -1.68, "imaginary_wavenumber_per_cm": 35, "bonded_neighbours_Å": {"Be97": "N12 1.61, N24 1.68, N7 1.71, In10 2.68", "In10": "N7 2.37, Be97 2.68, In5 3.10"}, "bader_charges_e": {"Be97": 1.7, "In10": 0.65}, "gap_eV": {"r²SCAN+rVV10": 1.44, "HSE06-D3(BJ)": 2.05}, "dipole_e_Å": 0.58, "other_bonds_since_the_reactants": "N7–Be97 and N24–Be97 formed, and In10–N12, In10–N24 and In14–Be97 parted"}, {"state": "the path's end", "is": "a minimum", "energy_eV": -1.75, "bonded_neighbours_Å": {"Be97": "N12 1.62, N7 1.66, N24 1.73, In10 2.96", "In10": "N4 2.30, Be97 2.96, In5 3.26, In22 3.35"}, "bader_charges_e": {"Be97": 1.71, "In10": 0.67}, "gap_eV": {"r²SCAN+rVV10": 1.31, "HSE06-D3(BJ)": 1.95}, "dipole_e_Å": 0.58, "other_bonds_since_the_reactants": "N4–In10, N7–Be97 and N24–Be97 formed, and N7–In10, In10–N12, In10–N24 and In14–Be97 parted"}]}, "structures": {"about": "Positions in Å of the reacting groups and the atoms that hold them, with the vacuum along +z. The slab is periodic in its plane, so two bonded atoms may be printed a cell apart. The minima and saddles are r²SCAN+rVV10's.", "the path's start": "N4 7.20 2.26 14.53; In5 5.28 3.04 14.33; N7 5.09 5.10 14.56; In10 7.03 5.76 14.31; N12 7.31 7.88 14.60; In14 11.03 8.63 14.72; In22 8.22 2.89 12.75; N24 8.18 5.05 12.71; N28 10.22 7.90 12.70; In30 8.25 8.62 12.61; Be97 8.65 8.10 15.31", "saddle 1": "N4 7.23 2.27 14.53; In5 5.31 3.05 14.33; N7 5.12 5.11 14.55; In10 7.05 5.77 14.27; N12 7.43 7.87 14.45; In14 11.25 8.70 14.87; In22 8.24 2.87 12.74; N24 8.20 5.03 12.68; N28 10.11 7.92 12.89; In30 8.17 8.69 12.46; Be97 8.97 7.97 14.77", "saddle 2": "N4 7.15 2.34 14.59; In5 5.16 2.96 14.40; N7 4.93 5.02 14.63; In10 6.89 5.60 14.52; N12 7.40 7.72 14.35; In14 11.40 8.72 14.42; In22 8.20 2.95 12.82; N24 8.24 5.18 12.87; N28 10.01 7.78 12.99; In30 8.10 8.88 12.48; Be97 8.80 7.14 13.90", "saddle 3": "N4 7.19 2.27 14.62; In5 5.29 3.03 14.14; N7 5.55 5.09 14.35; In10 7.04 4.63 16.14; N12 7.09 7.45 14.21; In14 11.42 8.74 14.33; In22 8.18 2.97 12.80; N24 8.06 5.12 12.81; N28 10.23 7.92 12.76; In30 8.18 8.54 12.77; Be97 6.94 5.90 13.78", "the path's end": "N4 7.24 2.25 14.57; In5 5.32 3.13 14.19; N7 5.49 5.15 14.31; In10 7.97 3.99 15.88; N12 7.11 7.48 14.23; In14 11.41 8.74 14.33; In22 8.20 2.95 12.70; N24 8.06 5.10 12.88; N28 10.23 7.91 12.75; In30 8.18 8.54 12.77; Be97 6.91 5.91 13.90"}, "run_times": ["relaxations with the learned potential PET-MAD and D3(BJ), 5 runs (97 atoms): 32 to 97 s each on 8 vCPUs (AMD EPYC, Intel Xeon).", "r²SCAN+rVV10 relaxation in our DFT code, with the learned potential PET-MAD choosing the steps, 9 runs (97 atoms): 47 to 342 s each on 16 vCPUs (AMD EPYC, Intel Xeon).", "r²SCAN+rVV10 single point in our DFT code, with a search for lower electronic states, 16 runs (97 atoms): 95 to 712 s each on 16 vCPUs (AMD EPYC, AMD EPYC 9755, Intel Xeon, Intel Xeon 6975P-C).", "search for the step's paths with the learned potential PET-MAD and D3(BJ) (97 atoms): 3,018 s on 16 vCPUs (AMD EPYC).", "r²SCAN+rVV10 search for saddles and their ends in our DFT code, with the learned potential PET-MAD choosing the steps (97 atoms): 1,926 s on 16 vCPUs (AMD EPYC).", "rev-vdW-DF2 single point in our DFT code, with a search for lower electronic states, 2 runs (97 atoms): 61 to 140 s each on 16 vCPUs (AMD EPYC, Intel Xeon 6975P-C).", "RPBE single point in our DFT code, with a search for lower electronic states, 2 runs (97 atoms): 83 to 191 s each on 16 vCPUs (AMD EPYC, Intel Xeon).", "HSE06-D3(BJ) single point in our DFT code, with a search for lower electronic states, 2 runs (97 atoms): 519 to 645 s each on 16 vCPUs (AMD EPYC).", "rev-vdW-DF2 single points on 5 structures in our DFT code, with a search for lower electronic states (97 atoms): 622 s on 16 vCPUs (Intel Xeon).", "RPBE single points on 5 structures in our DFT code, with a search for lower electronic states (97 atoms): 814 s on 16 vCPUs (Intel Xeon).", "HSE06-D3(BJ) single points on 5 structures in our DFT code, with a search for lower electronic states (97 atoms): 4,803 s on 16 vCPUs (Intel Xeon).", "r²SCAN+rVV10 force constants by finite differences in our DFT code, 6 runs (97 atoms): 424 to 826 s each on 16 vCPUs (AMD EPYC, Intel Xeon, Intel Xeon 6975P-C).", "ωB97M-V single point in our DFT code, with a search for lower electronic states (97 atoms): 2,637 s on 16 vCPUs (Intel Xeon)."]}